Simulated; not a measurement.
{"formula": "Sr2CaMoO6", "space_group": "P2_1/c", "property": "point defect", "of": {"defect": "Mo on Ca's site"}, "method": {"name": "HSE06 supercell at one k-point, with the atoms held where r²SCAN left them after a search in PBEsol, and corrected for its size", "program": "VASP 6.6.1, with our DFT code for the band gap and the permittivities, and pydefect 0.10.1 for the correction", "known_error": "This sort of defect wasn't checked systematically, but donors' levels deeper than 0.1 eV were 0.3 eV from measured ones on average, and anion vacancies' 0.5 eV."}, "notes": ["Charges from +4 to +2 were calculated, in a supercell of 80 atoms whose images lie 11.5 Å apart. There, at one mean-value k-point, away from Γ, VASP relaxed eleven defect structures with PBEsol, and then, with r²SCAN, the best at each charge that the defect held. A relaxation stops, often at its first step in the second functional, once it is predicted to gain under 4 meV more in the first or 8 meV in the second, and that gain is counted. One that runs out of steps may have up to 50 meV left. The size correction (after Kumagai and Oba) uses a static permittivity of 21 to 25 by axis.", "VASP then ran HSE06 on four of the defect's structures and on the perfect cell, with the atoms held. Those are the states that were stable in r²SCAN or might become so, with any other spin that lay lowest in PBEsol but that neither of the two could hold, and the hybrid hasn't tested any other charge. The valence-band top is the perfect cell's highest level, moved by r²SCAN's step from its k-point to the true top, and the gap of 3.8 eV is HSE06's by our DFT code.", "Where Mo has a partly filled d or f shell, its levels are less sure, since its structures and spins come from semilocal functionals, and a hybrid too can misplace such a shell.", "Each charge's spin was chosen at a k-point that splits degenerate levels, and in PBEsol unless another came close there, so a higher one may be the true one. Only the nearest neighbours are listed, so longer bonds may be left out.", "In such a compound of Mo, HSE06's gap may be too wide as well as too narrow, and the levels' depths err with it.", "The remaining notes are on the crystal's structure and ground state.", "The gap in r²SCAN is typically 20 to 30% too narrow, by our tests."], "caution": "Some of these results are doubtful; see the notes after them.", "structure": {"cell": {"a": 5.749, "b": 5.871, "c": 9.979, "beta": 124.98}, "sites": [["Sr", "4e", 0.2583, 0.044, 0.7486], ["Ca", "2a", 0, 0, 0], ["Mo", "2d", 0.5, 0, 0.5], ["O", "4e", 0.191, 0.0268, 0.2733], ["O", "4e", 0.2714, 0.687, 0.04], ["O", "4e", 0.3644, 0.2322, 0.0475]], "relaxed_in": "r²SCAN", "starting_structure": "a measured one from the Crystallography Open Database"}, "values": {"host_band_gap_eV": 3.78, "stable_charges": null, "transition_levels": [{"charges": "+4/+3", "above_valence_band_eV": null, "below_conduction_band_eV": null}, {"charges": "+3/+2", "above_valence_band_eV": null, "below_conduction_band_eV": null}, {"charges": "+2/+1", "above_valence_band_eV": null, "below_conduction_band_eV": null}, {"charges": "+1/0", "above_valence_band_eV": null, "below_conduction_band_eV": null}]}, "ground_state": {"method": "r²SCAN", "program": "our DFT code", "energy_above_hull_meV_per_atom": 0, "magnetic_order": "none"}, "notes_on_the_results": {"notes": ["As the Fermi level rises through the gap, the defect's charge seems to go from +4 to +3, then +2, then +1, then 0. (+4/+3) isn't settled: at a charge of +3, the study in r²SCAN, with self-interaction taken out, traps its electron, and the hybrid binds it less than that study does, and by under 0.6 eV if at all, on a structure from that study. Whatever that state's energy, the charges +4 and +2 cross 3.44 eV above the valence-band top and 0.34 eV below the conduction-band bottom. (+3/+2) isn't settled: at a charge of +3, the study in r²SCAN, with self-interaction taken out, traps its electron, and the hybrid binds it less than that study does, and by under 0.6 eV if at all, on a structure from that study. The charge of +2 may not be stable at all, since the state at a charge of +3 may lie lower. (+2/+1) isn't settled: at a charge of +1, a further electron may well be held like the one before it, but this method can't show by how much. (+1/0) isn't settled: at a charge of +1, a further electron may well be held like the one before it, but this method can't show by how much. It isn't known whether the defect can turn negative.", "Counting from the valence-band top, the study from r²SCAN's energies, in the same gap, has (+4/+3) at 2.87 eV; (+3/+2) not settled; (+2/+1) not settled; (+1/0) not settled. That study's energy at a charge of +3 isn't plain r²SCAN's, whose self-interaction tends to spread a carrier. The trapped electron's energy is taken from its orbital, as calculated in the same structure without that carrier. Not all of that study's levels are settled.", "At a charge of +4, it has 6 O at 1.91 to 1.96 Å, where Ca had 6 O at 2.30 Å. At a charge of +2, with two unpaired electrons and 69% of the atoms' spin on one Mo, it has 6 O at 1.97 to 2.06 Å, where Ca had 6 O at 2.30 Å.", "At a charge of +4, HSE06 leaves a force of 0.8 eV/Å, net of any in the perfect cell, on an atom, so that state might gain up to some tenths of an eV by relaxing. With self-interaction taken out, the study in r²SCAN traps an electron 0.91 eV from the conduction-band bottom, at a charge of +3. Methods can differ by half an eV or more on such a carrier, even on one structure.", "These further numbers aren't settled. A state at a charge of +3 isn't counted, since a carrier is bound less than in r²SCAN with its self-interaction taken out. If it is counted, then by HSE06's own states, at +4, +3 and +2, (+4/+3) lies 0.50 eV below the conduction-band bottom, and (+3/+2) lies 0.18 eV below the conduction-band bottom."]}, "run_times": {"this_property": ["Our DFT code, r²SCAN single point (20 atoms, 36 k-points): 19 s on 4 vCPUs (AMD EPYC).", "Our DFT code, HSE06 single point with band energies (20 atoms, 36 k-points, bands at 6 k-points): 3.0 min on 16 vCPUs (AMD EPYC).", "Our DFT code, r²SCAN single point with band energies (20 atoms, 64 k-points, bands at 4 k-points): 29 s on 4 vCPUs (AMD EPYC).", "Our DFT code, r²SCAN DFPT Γ-point phonons, permittivity and Born charges with their ground state (20 atoms, 60 k-points, further k-points of its own for the field's response): 63 s on 16 vCPUs (AMD EPYC).", "pydefect, finite-size charge corrections, 27 runs: 2 to 4 s each on 4 vCPUs, summing to 64 s.", "Its runs, timed or not, include those on the perfect crystal, and the semilocal search for the defect's structures."]}}